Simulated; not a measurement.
{"formula": "Sr3CuAu", "space_group": "C2/m", "property": "plasma frequency and Fermi velocity", "method": {"name": "r²SCAN", "program": "The DFT code and BoltzTraP2 26.3.1", "known_error": "In our tests on 28 metals, its plasma frequencies missed the measured ones by 13% in the median and were mostly too high, most of all in the magnets Fe and FeSn, at 1.7 and 2.6 times the measured."}, "notes": ["BoltzTraP2 interpolated the bands from 1257 irreducible k-points. The sums over the Fermi surface are at 300 K, without spin–orbit coupling. The plasma frequency is Drude's, unscreened. All electrons are taken to have one mean free path λ, which isn't calculated. Correlations that make electrons heavier are left out."], "caution": "The crystal's structure or ground state is in some doubt; see the notes after the results.", "structure": {"cell": {"a": 17.338, "b": 4.327, "c": 9.006, "beta": 92.41}, "sites": [["Sr", "4i", 0.0515, 0, 0.3287], ["Sr", "4i", 0.2379, 0, 0.6861], ["Sr", "4i", 0.3946, 0, 0.0649], ["Cu", "4i", 0.2235, 0, 0.0403], ["Au", "4i", 0.3948, 0, 0.4251]], "relaxed_in": "r²SCAN", "starting_structure": "a calculated one from the Alexandria database"}, "values": {"plasma_frequency_eV": 2.5, "rms_fermi_velocity_1e5_m_per_s": 3.43, "resistivity_times_mean_free_path_1e-16_ohm_m2": 29.3, "lowest_plasma_frequency_eV": 2.19, "highest_plasma_frequency_eV": 2.83, "resistivity_times_mean_free_path_along_best_axis_1e-16_ohm_m2": 23.7, "resistivity_times_mean_free_path_along_worst_axis_1e-16_ohm_m2": 37.4}, "ground_state": {"method": "r²SCAN", "program": "dft", "energy_above_hull_meV_per_atom": 64, "magnetic_order": "none"}, "notes_on_the_results": {"notes": ["The plasma frequency is 2.83 eV at 18° from a, 2.44 along b and 2.19 at 18° from the normal to the ab plane, with a root mean square of 2.50. On their own k-mesh, these sums have 0.69 states per eV and atom at the Fermi level.", "The resistivity times λ is 23.7 × 10⁻¹⁶ Ω m² at 19° from a, 30.1 along b and 37.4 at 19° from the normal to the ab plane, with a harmonic mean of 29.3.", "The remaining notes are on the crystal's structure and ground state.", "Started from a learned potential's guess instead, DFT relaxes the crystal into another form, with space group C2/m and 35.43 Å³ per atom, which is 9 meV per atom lower, and which the energy above the hull doesn't count."]}, "run_times": {"this_property": ["r²SCAN single point with band energies, 7 runs (10 atoms, 150 k-points): from 13 s (bands at 69 k-points) to 57 s (bands at 1,257 k-points) on 16 vCPUs (AMD EPYC), summing to 3.7 min.", "BoltzTraP2, band interpolation and Boltzmann transport, 4 runs (10 atoms, 6 bands): from 3 s (69 irreducible k-points) to 11 s (1,257 irreducible k-points) on 4 vCPUs (AMD EPYC), summing to 22 s.", "Together these used 61 vCPU-minutes."]}}